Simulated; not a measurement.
{"formula": "Mg3NiRu2Sn3", "space_group": "P-62m", "property": "orbital make-up of the electronic states", "method": {"name": "r²SCAN, with Löwdin's projections of the states", "program": "our DFT code", "known_error": "In our tests on 61 crystals, our DFT code and VASP agreed within 0.05 eV on a centre and 1 point on a share nine times in ten, but another choice of orbitals often changes a share by 10 to 60% of itself, and typically moves a centre by 0.1 eV, or by 0.3 for an early metal's d and 0.7 for a metal's p."}, "notes": ["Our DFT code projects the states on free atoms' orbitals, made orthogonal by Löwdin's method, and our own script averages over energy, so counts and shares are approximate.", "A shell's centre is the mean energy of the middle 80% of its filled states, over all its element's atoms, and its marks are the means around their 10% and 90% points. Its count includes its share of the bonds, so a formally empty shell has one too.", "Energies are from the Fermi level, and states are counted down to −12 eV, or −17 for Sn 5s and Sn 5p. A shell may have gaps between its marks, so its centre is a mean and needn't be a level. Weight in a distant band can pull a mark far out, and the centre too.", "Densities of states are of both spins, and are converged to about 5%, except beside narrow peaks and in dips. Those at the Fermi level are averaged over about 0.1 eV, so beside a steep edge they take in its tail.", "The rest of the states lies in shells that aren't named, such as most elements' outer s, or in no orbital, as between the atoms. Most metals' empty p shells aren't projected on, so their neighbours' counts and shares take in part of that weight.", "These states are calculated without spin–orbit coupling, which would split Sn 5p."], "values": {"filled_shells": {"Ni 3d": {"electrons_per_atom": 9.1, "centre_eV": -1.67, "lower_mark_eV": -2.6, "upper_mark_eV": -1.0}, "Ru 4d": {"electrons_per_atom": 7.8, "centre_eV": -1.9, "lower_mark_eV": -4.0, "upper_mark_eV": -0.6}, "Sn 5s": {"electrons_per_atom": 1.5, "centre_eV": -7.91, "lower_mark_eV": -9.8, "upper_mark_eV": -3.5}, "Sn 5p": {"electrons_per_atom": 3.1, "centre_eV": -3.42, "lower_mark_eV": -6.4, "upper_mark_eV": -0.8}}, "states_at_the_fermi_level_per_eV_per_atom": 0.44, "mean_states_per_eV_per_atom_in_ranges_from_the_fermi_level": {"−1.5 to 0 eV": 0.94, "−0.3 to 0 eV": 0.45, "0 to 0.3 eV": 0.41, "0 to 1.5 eV": 0.32}, "shares_at_the_fermi_level_percent": {"Ru 4d": 43, "Sn 5p": 28, "Ni 3d": 8, "Sn 5s": 3, "the rest": 17}, "states_at_the_fermi_level_per_eV_per_atom_of_its_element": {"Ni 3d": 0.32, "Ru 4d": 0.85, "Sn 5s": 0.044, "Sn 5p": 0.38}}, "structure": {"cell": {"a": 7.36, "c": 3.286}, "sites": [["Mg", "3f", 0.265, 0, 0], ["Ni", "1b", 0, 0, 0.5], ["Ru", "2c", "1/3", "2/3", 0], ["Sn", "3g", 0.6225, 0, 0.5]], "relaxed_in": "r²SCAN", "starting_structure": "a calculated one from the Alexandria database"}, "ground_state": {"method": "r²SCAN", "program": "our DFT code", "energy_above_hull_meV_per_atom": 97, "magnetic_order": "none"}, "notes_on_the_results": {"notes": ["Within 1.5 eV of the Fermi level the density of states, per eV and atom and averaged over about 0.1 eV, is highest (2.59) at the lower end of that range. Within 1.5 eV of the Fermi level it is lowest (0.23) at +0.80 eV."]}, "run_times": {"this_property": ["Our DFT code, r²SCAN single point with density of states (9 atoms, 396 k-points, 2,420-point k-mesh for the density of states): 21 s on 16 vCPUs (AMD EPYC)."]}}